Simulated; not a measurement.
{"formula": "SrLa2Fe6Si6", "space_group": "I4/mmm", "property": "Bader charges", "method": {"name": "r²SCAN, with Bader's analysis of the density", "program": "our DFT code", "known_error": "In our tests on over 100 crystals, our DFT code's and VASP's mean charges of an element differed by 0.01 e in the median, and by about 0.3 e at most, in perchlorates, where our DFT code's match a calculation with all the electrons."}, "notes": ["A Bader charge is not an oxidation state: in a salt it's usually smaller, and in an alloy it also counts how the atoms share the space.", "Our own script averages the atoms' charges, and gives any maximum of the density on a bond between two like atoms of a non-metal or metalloid to those atoms.", "Electrons between the atoms, as in an electride, count as an atom's unless the density has a maximum there.", "The remaining notes are on the crystal's structure and ground state.", "r²SCAN puts the magnetic metals Cr, Fe and Co too low in energy beside many of their compounds, so one that has been made can seem unstable, most of all where that element is among its competing phases.", "r²SCAN can give a metal moments that are too large, or that the real one lacks, and can choose the wrong order."], "caution": "The crystal's structure or ground state is in some doubt; see the notes after the results.", "structure": {"cell": {"a": 4.116, "c": 30.661}, "sites": [["Sr", "2a", 0, 0, 0], ["La", "4e", 0, 0, 0.3333], ["Fe", "4d", 0, 0.5, 0.25], ["Fe", "8g", 0, 0.5, 0.0856], ["Si", "4e", 0, 0, 0.1246], ["Si", "4e", 0, 0, 0.2106], ["Si", "4e", 0, 0, 0.4521]], "relaxed_in": "r²SCAN", "starting_structure": "a calculated one, made by putting other elements into a structure from the Materials Project or the Crystallography Open Database and relaxing it with the learned potential PET-OMat"}, "values": {"mean_charges_e": {"Sr": 1.36, "La": 1.49, "Fe": -0.02, "Si": -0.71}, "mean_basin_volumes_Å3": {"Sr": 17.6, "La": 20.4, "Fe": 14.1, "Si": 19.5}}, "ground_state": {"method": "r²SCAN", "program": "our DFT code", "energy_above_hull_meV_per_atom": 57, "magnetic_order": "antiferromagnetic"}, "notes_on_the_results": {"notes": ["The remaining notes are on the crystal's structure and ground state.", "In its magnetic order, a distortion strains the crystal by up to 1.5%, which is averaged out in the structure that is given."]}, "run_times": {"this_property": ["Our DFT code, r²SCAN single point with Bader charges (30 atoms, 243 k-points, spin-polarised): 3.6 min on 16 vCPUs (AMD EPYC)."]}}